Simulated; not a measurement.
{"material": "Cu₂Sb on β-Ga₂O₃(100)", "family": "contacts to zinc oxide and gallium oxide", "design": {"semiconductor": "beta-Ga2O3", "face": "(100)", "contact": "Cu2Sb"}, "name": "Cu₂Sb on β-Ga₂O₃(100)", "semiconductor": "beta-Ga2O3", "semiconductor_face": "(100)", "contact": "Cu2Sb", "contact_structure": "relaxed from COD 9008317", "contact_space_group": "P4/nmm", "spin": "none, so any magnetic order is left out", "terminating_element": null, "segregated_element": null, "method": "Periodic cells of alternating semiconductor and contact, each with two interfaces and its own orientation of the contact, which takes the strain. The learned potential PET-MAD chose each cell's endings and arrangement. The DFT code then relaxed all but the semiconductor's middle in r²SCAN (PAW, 480 eV). A barrier joins r²SCAN's Fermi level to the bulk's HSE06 band edges through the electrostatic potential in that middle. It and the interface energy are means of the cell's two interfaces. The interface energy is against the bulk semiconductor and the strained contact, whose strain energy is the learned potential's, at the chemical potentials given, which are in the middle of any range that is left free, and against the pure element for any added atoms. That with no reservoir has each cell at the potentials that favour it least, of those that the two crystals allow. A relaxation has settled once its forces are under 0.12 eV/Å and the next step promises under 0.03 eV, or once they are under 0.35 eV/Å and two steps have gained under 0.03 eV.", "check_against_measurements": {"summary": "This method failed its comparison with measurements on such contacts. Against published electron barriers of 28 contacts on ZnO and β-Ga₂O₃, it was 0.57 eV off (root mean square), and 0.28 eV too low on average. The difference between two contacts was 0.75 eV off, which is worse than the 0.25 eV of predicting none, as it makes barriers vary with the metal far more than measured ones do. Compounds and interface energies are unchecked. That comparison came before the search was made to favour stoichiometric faces, and a rerun of most of its cases was still worse than predicting none. The calculated gaps of ZnO and β-Ga₂O₃ are only 2.50 and 4.19 eV, against a measured 3.35 (as quoted in Allen's thesis, University of Canterbury, 2008) and 4.88 (as quoted by Mock et al., Physical Review B 96, 245205, 2017), so hole barriers are probably too low. So these values are this method's, and aren't known to be a real contact's.", "properties": {}}, "notes": ["every interface is clean and at 0 K; the search lets the outer 3 to 4 Å of each crystal mix, which for a reactive metal can take up most or all of the contact, as that may be only 11 Å thick", "the search is short and can miss the lowest arrangement, and the barriers have no image lowering or band bending", "the k-mesh is shifted to leave out the zone's centre, so states at a band's very edge aren't sampled; a negative barrier means that the Fermi level lies in the band, and its size is rough", "in choosing the cells, any more or less O than a stoichiometric face has was priced at whichever end of the semiconductor's range of chemical potentials favours it least"], "caution": "Some of these results are doubtful; see the notes after them.", "electron_barrier_eV": 0.94, "hole_barrier_eV": 3.25, "hse06_band_gap_eV": 4.19, "interface_energy_J_per_m2": 1.25, "interface_energy_with_no_reservoir_J_per_m2": 1.25, "values_are": "means over the cells", "cells_without_a_result": 0, "barrier_standard_error_eV": 0.16, "barrier_standard_error_is": "from the 0.27 eV by which such a contact's cells usually scatter", "chemical_potentials_against_the_elements_eV": {"Ga": -2.62, "O": -1.73, "Cu": 0.03, "Sb": 0.03}, "cells": [{"contact_face": "(110)", "contact_strains_percent": [2.6, 0.5], "area_angstrom2": 35.3, "formula": "Cu15Ga32O48Sb11", "electron_barrier_eV": 1.18, "hole_barrier_eV": 3.0, "interface_energy_J_per_m2": 1.16, "rough_electron_barriers_at_the_semiconductors_upper_and_lower_faces_from_the_field_in_its_middle_eV": [1.1, 1.27], "k_mesh": [6, 4, 1], "largest_force_eV_per_angstrom": 0.101, "relaxation_settled": true, "thickest_mixed_layer_angstrom": 0.0, "contact_atoms": 26, "contact_atoms_over_3.6_angstrom_from_the_semiconductors": 23, "structure_from_the_learned_potential": {"lattice_angstrom": [[0.0, 5.808, 0.0], [-6.077, 0.0, 0.0], [-1.477, 1.608, 40.173]], "species": ["Sb", "Cu", "Sb", "Cu", "Cu", "Cu", "Cu", "Sb", "Sb", "O", "O", "O", "O", "Ga", "Ga", "Ga", "Ga", "O", "O", "O", "O", "Ga", "Ga", "Ga", "Ga", "O", "O", "O", "O", "O", "O", "O", "O", "Ga", "Ga", "Ga", "Ga", "O", "O", "O", "O", "Ga", "Ga", "Ga", "Ga", "O", "O", "O", "O", "O", "O", "O", "O", "Ga", "Ga", "Ga", "Ga", "O", "O", "O", "O", "Ga", "Ga", "Ga", "Ga", "O", "O", "O", "O", "O", "O", "O", "O", "Ga", "Ga", "Ga", "Ga", "O", "O", "O", "O", "Ga", "Ga", "Ga", "Ga", "O", "O", "O", "O", "Sb", "Sb", "Sb", "Cu", "Cu", "Sb", "Cu", "Cu", "Sb", "Cu", "Cu", "Sb", "Cu", "Sb", "Cu", "Cu", "Cu"], "cartesian_positions_angstrom": [[-0.99, -0.034, -17.374], [-0.754, 2.56, -17.099], [-3.445, 2.649, -17.171], [-3.54, 5.589, -16.984], [-5.404, 4.266, -16.137], [-5.191, 1.17, -15.736], [-1.911, 4.129, -15.466], [-3.974, 5.155, -14.209], [-0.009, 2.971, -14.072], [-4.548, 1.686, -10.992], [-1.527, 1.681, -10.993], [-1.529, 4.205, -10.967], [-4.551, 4.208, -10.965], [-0.005, 2.939, -10.732], [-3.036, 2.942, -10.696], [-4.554, 0.051, -10.078], [-1.519, 0.045, -10.078], [0.001, 0.062, -9.031], [-3.037, 0.061, -9.025], [-0.0, 2.913, -8.832], [-3.038, 2.912, -8.814], [-4.563, 2.948, -7.794], [-1.514, 2.948, -7.794], [-0.0, 5.766, -7.062], [-3.038, 5.764, -7.061], [-4.559, 4.566, -6.959], [-1.517, 4.566, -6.958], [-4.56, 1.344, -6.87], [-1.517, 1.345, -6.87], [-3.038, 0.158, -5.05], [0.001, 0.159, -5.047], [-3.038, 2.77, -4.931], [0.0, 2.77, -4.931], [-1.519, 1.561, -4.864], [-4.557, 1.561, -4.864], [-3.038, 4.38, -4.054], [0.0, 4.38, -4.054], [-1.519, 4.423, -3.02], [-4.557, 4.423, -3.02], [-1.519, 1.426, -2.931], [-4.557, 1.426, -2.931], [0.0, 1.469, -1.897], [-3.038, 1.469, -1.897], [-1.519, 4.288, -1.087], [-4.557, 4.288, -1.087], [0.0, 3.079, -1.02], [-3.038, 3.079, -1.02], [0.0, 5.69, -0.913], [-3.038, 5.69, -0.913], [-1.519, 4.504, 0.913], [-4.557, 4.504, 0.913], [-1.519, 1.308, 1.02], [-4.557, 1.308, 1.02], [0.0, 0.099, 1.087], [-3.038, 0.099, 1.087], [-1.519, 2.918, 1.897], [-4.557, 2.918, 1.897], [0.0, 2.961, 2.931], [-3.038, 2.961, 2.931], [0.0, 5.772, 3.02], [-3.038, 5.772, 3.02], [-4.557, 0.006, 4.054], [-1.519, 0.006, 4.054], [0.0, 2.826, 4.864], [-3.038, 2.826, 4.864], [-4.557, 1.616, 4.931], [-1.519, 1.616, 4.931], [-4.558, 4.228, 5.052], [-1.519, 4.228, 5.05], [-0.002, 3.041, 6.874], [-3.036, 3.041, 6.873], [-3.038, 5.628, 6.963], [-0.002, 5.628, 6.966], [-4.559, 4.43, 7.06], [-1.521, 4.429, 7.062], [-3.034, 1.439, 7.794], [-0.0, 1.44, 7.797], [-4.555, 1.471, 8.822], [-1.519, 1.471, 8.83], [-4.557, 4.323, 9.025], [-1.522, 4.324, 9.034], [-6.074, 4.34, 10.076], [-3.042, 4.34, 10.081], [-4.556, 1.444, 10.707], [-1.521, 1.444, 10.722], [-6.067, 0.178, 10.972], [-3.044, 0.177, 10.98], [-6.07, 2.705, 10.994], [-3.047, 2.705, 11.002], [-1.331, 1.419, 13.873], [-2.476, 4.31, 14.714], [-4.748, 1.419, 14.783], [-0.62, 5.751, 16.029], [-0.625, 2.883, 16.036], [-4.896, 4.318, 17.338], [-5.05, 1.417, 17.379], [-2.26, 4.322, 17.347], [-2.389, 1.405, 17.512], [-0.583, 2.897, 18.799], [-0.574, 5.736, 18.805], [-4.857, 1.399, 20.165], [-5.003, 4.31, 20.179], [-2.388, 4.329, 20.176], [-2.209, 1.408, 20.176], [-0.572, 5.762, 21.54], [-0.535, 2.863, 21.529]]}, "structure_relaxed_in_r2scan": {"lattice_angstrom": [[0.0, 5.808, 0.0], [-6.077, 0.0, 0.0], [-1.478, 1.622, 40.037]], "species": ["Sb", "Cu", "Sb", "Cu", "Cu", "Cu", "Cu", "Sb", "Sb", "O", "O", "O", "O", "Ga", "Ga", "Ga", "Ga", "O", "O", "O", "O", "Ga", "Ga", "Ga", "Ga", "O", "O", "O", "O", "O", "O", "O", "O", "Ga", "Ga", "Ga", "Ga", "O", "O", "O", "O", "Ga", "Ga", "Ga", "Ga", "O", "O", "O", "O", "O", "O", "O", "O", "Ga", "Ga", "Ga", "Ga", "O", "O", "O", "O", "Ga", "Ga", "Ga", "Ga", "O", "O", "O", "O", "O", "O", "O", "O", "Ga", "Ga", "Ga", "Ga", "O", "O", "O", "O", "Ga", "Ga", "Ga", "Ga", "O", "O", "O", "O", "Sb", "Sb", "Sb", "Cu", "Cu", "Sb", "Cu", "Cu", "Sb", "Cu", "Cu", "Sb", "Cu", "Sb", "Cu", "Cu", "Cu"], "cartesian_positions_angstrom": [[-0.923, -0.041, -17.247], [-0.686, 2.557, -17.064], [-3.404, 2.631, -17.088], [-3.523, 5.604, -17.011], [-5.337, 4.245, -16.057], [-5.142, 1.17, -15.698], [-1.913, 4.116, -15.477], [-3.876, 5.231, -14.221], [-0.074, 2.896, -14.087], [-4.556, 1.686, -10.969], [-1.539, 1.681, -10.97], [-1.538, 4.204, -10.945], [-4.557, 4.206, -10.942], [-0.011, 2.941, -10.755], [-3.045, 2.94, -10.7], [-4.563, 0.049, -10.074], [-1.529, 0.044, -10.077], [-0.008, 0.06, -9.018], [-3.045, 0.06, -9.01], [-0.007, 2.917, -8.838], [-3.044, 2.916, -8.809], [-4.572, 2.951, -7.805], [-1.517, 2.95, -7.805], [-0.005, 5.768, -7.063], [-3.043, 5.764, -7.061], [-4.565, 4.566, -6.951], [-1.522, 4.566, -6.95], [-4.564, 1.346, -6.865], [-1.52, 1.346, -6.865], [-3.04, 0.164, -5.036], [-0.002, 0.165, -5.034], [-3.038, 2.77, -4.931], [0.0, 2.77, -4.931], [-1.519, 1.561, -4.864], [-4.557, 1.561, -4.864], [-3.038, 4.38, -4.054], [0.0, 4.38, -4.054], [-1.519, 4.423, -3.02], [-4.557, 4.423, -3.02], [-1.519, 1.426, -2.931], [-4.557, 1.426, -2.931], [0.0, 1.469, -1.897], [-3.038, 1.469, -1.897], [-1.519, 4.288, -1.087], [-4.557, 4.288, -1.087], [0.0, 3.079, -1.02], [-3.038, 3.079, -1.02], [0.0, 5.69, -0.913], [-3.038, 5.69, -0.913], [-1.519, 4.504, 0.913], [-4.557, 4.504, 0.913], [-1.519, 1.308, 1.02], [-4.557, 1.308, 1.02], [0.0, 0.099, 1.087], [-3.038, 0.099, 1.087], [-1.519, 2.918, 1.897], [-4.557, 2.918, 1.897], [0.0, 2.961, 2.931], [-3.038, 2.961, 2.931], [0.0, 5.772, 3.02], [-3.038, 5.772, 3.02], [-4.557, 0.006, 4.054], [-1.519, 0.006, 4.054], [0.0, 2.826, 4.864], [-3.038, 2.826, 4.864], [-4.557, 1.616, 4.931], [-1.519, 1.616, 4.931], [-4.559, 4.223, 5.042], [-1.52, 4.222, 5.041], [-0.004, 3.04, 6.87], [-3.04, 3.04, 6.869], [-3.041, 5.628, 6.957], [-0.005, 5.627, 6.96], [-4.561, 4.429, 7.063], [-1.523, 4.427, 7.064], [-3.039, 1.436, 7.805], [-0.009, 1.436, 7.807], [-4.562, 1.469, 8.821], [-1.525, 1.468, 8.834], [-4.562, 4.325, 9.018], [-1.528, 4.326, 9.024], [-6.081, 4.339, 10.078], [-3.047, 4.339, 10.084], [-4.566, 1.443, 10.715], [-1.526, 1.442, 10.739], [-6.078, 0.179, 10.952], [-3.052, 0.179, 10.961], [-6.078, 2.702, 10.973], [-3.052, 2.701, 10.984], [-1.514, 1.44, 14.028], [-2.386, 4.29, 14.716], [-4.787, 1.426, 14.656], [-0.578, 5.759, 16.021], [-0.584, 2.884, 16.045], [-4.87, 4.333, 17.288], [-5.038, 1.439, 17.314], [-2.217, 4.336, 17.339], [-2.373, 1.401, 17.516], [-0.557, 2.889, 18.766], [-0.549, 5.758, 18.747], [-4.834, 1.388, 20.136], [-5.01, 4.344, 20.111], [-2.365, 4.341, 20.152], [-2.146, 1.385, 20.175], [-0.546, 5.736, 21.495], [-0.496, 2.869, 21.477]]}}, {"contact_face": "(100)", "contact_strains_percent": [1.2, -4.0], "area_angstrom2": 70.6, "formula": "Cu43Ga64O96Sb25", "electron_barrier_eV": 0.7, "hole_barrier_eV": 3.49, "interface_energy_J_per_m2": 1.22, "rough_electron_barriers_at_the_semiconductors_upper_and_lower_faces_from_the_field_in_its_middle_eV": [0.63, 0.76], "k_mesh": [6, 2, 1], "largest_force_eV_per_angstrom": 0.11, "relaxation_settled": true, "thickest_mixed_layer_angstrom": 0.0, "contact_atoms": 68, "contact_atoms_over_3.6_angstrom_from_the_semiconductors": 59, "structure_from_the_learned_potential": {"lattice_angstrom": [[0.0, 5.808, 0.0], [-12.153, 0.0, 0.0], [3.164, 2.522, 42.64]], "species": ["Cu", "Cu", "Sb", "Sb", "Cu", "Cu", "Cu", "Cu", "Sb", "Cu", "Cu", "Cu", "Sb", "Sb", "Sb", "Sb", "O", "O", "O", "O", "O", "O", "O", "O", "Ga", "Ga", "Ga", "Ga", "Ga", "Ga", "Ga", "Ga", "O", "O", "O", "O", "O", "O", "O", "O", "Ga", "Ga", "Ga", "Ga", "Ga", "Ga", "Ga", "Ga", "O", "O", "O", "O", "O", "O", "O", "O", "O", "O", "O", "O", "O", "O", "O", "O", "Ga", "Ga", "Ga", "Ga", "Ga", "Ga", "Ga", "Ga", "O", "O", "O", "O", "O", "O", "O", "O", "Ga", "Ga", "Ga", "Ga", "Ga", "Ga", "Ga", "Ga", "O", "O", "O", "O", "O", "O", "O", "O", "O", "O", "O", "O", "O", "O", "O", "O", "Ga", "Ga", "Ga", "Ga", "Ga", "Ga", "Ga", "Ga", "O", "O", "O", "O", "O", "O", "O", "O", "Ga", "Ga", "Ga", "Ga", "Ga", "Ga", "Ga", "Ga", "O", "O", "O", "O", "O", "O", "O", "O", "O", "O", "O", "O", "O", "O", "O", "O", "Ga", "Ga", "Ga", "Ga", "Ga", "Ga", "Ga", "Ga", "O", "O", "O", "O", "O", "O", "O", "O", "Ga", "Ga", "Ga", "Ga", "Ga", "Ga", "Ga", "Ga", "O", "O", "O", "O", "O", "O", "O", "O", "Sb", "Sb", "Sb", "Sb", "Sb", "Cu", "Cu", "Cu", "Cu", "Cu", "Cu", "Cu", "Cu", "Sb", "Cu", "Cu", "Sb", "Sb", "Sb", "Cu", "Cu", "Cu", "Cu", "Cu", "Cu", "Sb", "Sb", "Sb", "Cu", "Cu", "Cu", "Cu", "Cu", "Cu", "Sb", "Sb", "Sb", "Cu", "Cu", "Cu", "Cu", "Cu", "Cu", "Sb", "Sb", "Sb", "Cu", "Cu", "Cu", "Cu", "Cu", "Cu"], "cartesian_positions_angstrom": [[-11.677, 3.215, -16.356], [-3.462, 3.227, -16.336], [-9.586, 1.433, -16.356], [-5.558, 1.43, -16.32], [-1.488, 4.728, -16.269], [-7.568, 3.227, -16.077], [-5.477, 4.682, -16.104], [-9.669, 4.676, -16.132], [-1.494, 1.429, -16.121], [-11.524, 1.696, -14.393], [-3.607, 1.698, -14.382], [-1.492, 3.207, -14.278], [-11.68, 4.866, -14.17], [-3.457, 4.866, -14.15], [-5.842, 3.18, -13.942], [-9.292, 3.177, -13.966], [-1.517, 1.685, -11.016], [-4.544, 1.68, -11.002], [-10.646, 1.681, -11.005], [-7.595, 1.674, -10.998], [-7.596, 4.205, -10.974], [-1.52, 4.208, -10.978], [-10.639, 4.208, -10.974], [-4.552, 4.207, -10.971], [-6.081, 2.932, -10.717], [-9.113, 2.932, -10.719], [-0.004, 2.944, -10.715], [-3.035, 2.943, -10.714], [-10.637, 0.048, -10.078], [-1.517, 0.051, -10.079], [-4.552, 0.047, -10.076], [-7.595, 0.04, -10.075], [-9.117, 0.061, -9.034], [-6.073, 0.061, -9.034], [-0.002, 0.063, -9.032], [-3.033, 0.063, -9.031], [-6.075, 2.91, -8.831], [-9.116, 2.91, -8.832], [-0.003, 2.91, -8.83], [-3.035, 2.91, -8.83], [-7.596, 2.945, -7.8], [-4.557, 2.946, -7.797], [-10.634, 2.946, -7.797], [-1.518, 2.948, -7.791], [-6.076, 5.766, -7.06], [-9.114, 5.765, -7.06], [-0.001, 5.766, -7.057], [-3.038, 5.766, -7.057], [-7.595, 4.566, -6.973], [-10.634, 4.567, -6.971], [-4.557, 4.566, -6.971], [-1.519, 4.566, -6.964], [-7.596, 1.344, -6.877], [-10.634, 1.344, -6.876], [-4.556, 1.344, -6.876], [-1.519, 1.344, -6.874], [-3.039, 0.158, -5.052], [0.002, 0.158, -5.052], [-9.114, 0.158, -5.054], [-6.077, 0.158, -5.053], [-3.038, 2.77, -4.931], [0.0, 2.77, -4.931], [-9.115, 2.77, -4.931], [-6.076, 2.77, -4.931], [-1.519, 1.561, -4.864], [-10.634, 1.561, -4.864], [-7.596, 1.561, -4.864], [-4.557, 1.561, -4.864], [-3.038, 4.38, -4.054], [0.0, 4.38, -4.054], [-9.115, 4.38, -4.054], [-6.076, 4.38, -4.054], [-1.519, 4.423, -3.02], [-10.634, 4.423, -3.02], [-7.596, 4.423, -3.02], [-4.557, 4.423, -3.02], [-1.519, 1.426, -2.931], [-10.634, 1.426, -2.931], [-7.596, 1.426, -2.931], [-4.557, 1.426, -2.931], [0.0, 1.469, -1.897], [-9.115, 1.469, -1.897], [-6.076, 1.469, -1.897], [-3.038, 1.469, -1.897], [-1.519, 4.288, -1.087], [-10.634, 4.288, -1.087], [-7.596, 4.288, -1.087], [-4.557, 4.288, -1.087], [0.0, 3.079, -1.02], [-9.115, 3.079, -1.02], [-6.076, 3.079, -1.02], [-3.038, 3.079, -1.02], [0.0, 5.69, -0.913], [-9.115, 5.69, -0.913], [-6.076, 5.69, -0.913], [-3.038, 5.69, -0.913], [-1.519, 4.504, 0.913], [-10.634, 4.504, 0.913], [-7.596, 4.504, 0.913], [-4.557, 4.504, 0.913], [-1.519, 1.308, 1.02], [-10.634, 1.308, 1.02], [-7.596, 1.308, 1.02], [-4.557, 1.308, 1.02], [0.0, 0.099, 1.087], [-9.115, 0.099, 1.087], [-6.076, 0.099, 1.087], [-3.038, 0.099, 1.087], [-1.519, 2.918, 1.897], [-10.634, 2.918, 1.897], [-7.596, 2.918, 1.897], [-4.557, 2.918, 1.897], [0.0, 2.961, 2.931], [-9.115, 2.961, 2.931], [-6.076, 2.961, 2.931], [-3.038, 2.961, 2.931], [0.0, 5.772, 3.02], [-9.115, 5.772, 3.02], [-6.076, 5.772, 3.02], [-3.038, 5.772, 3.02], [-10.634, 0.006, 4.054], [-7.596, 0.006, 4.054], [-4.557, 0.006, 4.054], [-1.519, 0.006, 4.054], [0.0, 2.826, 4.864], [-9.115, 2.826, 4.864], [-6.076, 2.826, 4.864], [-3.038, 2.826, 4.864], [-10.634, 1.616, 4.931], [-7.596, 1.616, 4.931], [-4.557, 1.616, 4.931], [-1.519, 1.616, 4.931], [-10.633, 4.228, 5.054], [-7.595, 4.228, 5.055], [-4.558, 4.228, 5.054], [-1.52, 4.228, 5.053], [-0.001, 3.042, 6.873], [-9.114, 3.04, 6.875], [-6.076, 3.04, 6.876], [-3.038, 3.041, 6.876], [-0.002, 5.624, 6.966], [-3.04, 5.626, 6.971], [-9.115, 5.622, 6.971], [-6.077, 5.624, 6.972], [-10.637, 4.426, 7.059], [-7.596, 4.426, 7.062], [-1.523, 4.427, 7.062], [-4.558, 4.427, 7.063], [-0.001, 1.438, 7.789], [-9.112, 1.436, 7.793], [-3.038, 1.439, 7.797], [-6.073, 1.438, 7.798], [-10.635, 1.472, 8.819], [-1.517, 1.475, 8.825], [-4.556, 1.474, 8.831], [-7.594, 1.473, 8.827], [-10.64, 4.317, 9.033], [-7.594, 4.317, 9.036], [-1.52, 4.323, 9.038], [-4.557, 4.32, 9.038], [-9.118, 4.33, 10.074], [-6.075, 4.334, 10.086], [-0.001, 4.341, 10.089], [-3.038, 4.343, 10.088], [-10.638, 1.447, 10.7], [-1.52, 1.452, 10.709], [-7.592, 1.444, 10.712], [-4.558, 1.448, 10.72], [-9.119, 0.178, 10.958], [-3.036, 0.189, 10.972], [0.0, 0.183, 10.984], [-6.071, 0.175, 10.979], [-9.12, 2.698, 11.008], [-6.079, 2.697, 11.007], [-0.002, 2.703, 11.01], [-3.038, 2.708, 11.014], [-10.377, 4.458, 13.958], [-2.388, 4.507, 14.007], [-7.726, -0.025, 13.915], [-0.197, 0.968, 14.489], [-4.289, 0.926, 14.532], [-2.484, 2.637, 15.778], [-10.598, 2.756, 15.888], [-0.414, 4.312, 15.891], [-8.462, 4.326, 15.987], [-4.195, 4.444, 16.108], [-6.224, 5.846, 16.128], [-2.209, 0.214, 16.266], [-10.561, 0.082, 16.267], [-8.276, 1.688, 16.157], [-0.442, 1.97, 16.958], [-4.574, 2.031, 16.904], [-2.421, 4.068, 18.173], [-6.354, 3.999, 17.961], [-10.531, 4.06, 18.251], [-2.451, 1.488, 18.359], [-6.533, 1.441, 18.276], [-10.489, 1.463, 18.297], [-0.391, 5.701, 18.216], [-4.462, 5.774, 18.263], [-8.47, 5.69, 18.153], [-0.38, 1.652, 20.224], [-4.433, 1.647, 20.286], [-8.46, 1.627, 20.219], [-0.357, 4.217, 20.294], [-4.398, 4.229, 20.301], [-8.491, 4.204, 20.234], [-2.388, 5.729, 20.344], [-6.447, 5.66, 20.191], [-10.5, 5.751, 20.344], [-2.409, 4.009, 22.335], [-6.433, 4.006, 22.264], [-10.5, 4.002, 22.354], [-2.411, 1.445, 22.356], [-6.451, 1.421, 22.265], [-10.489, 1.431, 22.354], [-0.377, 5.734, 22.289], [-4.422, 5.742, 22.38], [-8.469, 5.716, 22.258], [-0.356, 1.646, 24.309], [-4.421, 1.631, 24.489], [-8.475, 1.641, 24.296], [-0.396, 4.211, 24.339], [-4.414, 4.239, 24.42], [-8.421, 4.207, 24.304], [-2.383, 5.761, 24.388], [-6.45, 5.763, 24.325], [-10.489, 5.681, 24.402]]}, "structure_relaxed_in_r2scan": {"lattice_angstrom": [[0.0, 5.808, 0.0], [-12.153, 0.0, 0.0], [3.167, 2.55, 42.644]], "species": ["Cu", "Cu", "Sb", "Sb", "Cu", "Cu", "Cu", "Cu", "Sb", "Cu", "Cu", "Cu", "Sb", "Sb", "Sb", "Sb", "O", "O", "O", "O", "O", "O", "O", "O", "Ga", "Ga", "Ga", "Ga", "Ga", "Ga", "Ga", "Ga", "O", "O", "O", "O", "O", "O", "O", "O", "Ga", "Ga", "Ga", "Ga", "Ga", "Ga", "Ga", "Ga", "O", "O", "O", "O", "O", "O", "O", "O", "O", "O", "O", "O", "O", "O", "O", "O", "Ga", "Ga", "Ga", "Ga", "Ga", "Ga", "Ga", "Ga", "O", "O", "O", "O", "O", "O", "O", "O", "Ga", "Ga", "Ga", "Ga", "Ga", "Ga", "Ga", "Ga", "O", "O", "O", "O", "O", "O", "O", "O", "O", "O", "O", "O", "O", "O", "O", "O", "Ga", "Ga", "Ga", "Ga", "Ga", "Ga", "Ga", "Ga", "O", "O", "O", "O", "O", "O", "O", "O", "Ga", "Ga", "Ga", "Ga", "Ga", "Ga", "Ga", "Ga", "O", "O", "O", "O", "O", "O", "O", "O", "O", "O", "O", "O", "O", "O", "O", "O", "Ga", "Ga", "Ga", "Ga", "Ga", "Ga", "Ga", "Ga", "O", "O", "O", "O", "O", "O", "O", "O", "Ga", "Ga", "Ga", "Ga", "Ga", "Ga", "Ga", "Ga", "O", "O", "O", "O", "O", "O", "O", "O", "Sb", "Sb", "Sb", "Sb", "Sb", "Cu", "Cu", "Cu", "Cu", "Cu", "Cu", "Cu", "Cu", "Sb", "Cu", "Cu", "Sb", "Sb", "Sb", "Cu", "Cu", "Cu", "Cu", "Cu", "Cu", "Sb", "Sb", "Sb", "Cu", "Cu", "Cu", "Cu", "Cu", "Cu", "Sb", "Sb", "Sb", "Cu", "Cu", "Cu", "Cu", "Cu", "Cu", "Sb", "Sb", "Sb", "Cu", "Cu", "Cu", "Cu", "Cu", "Cu"], "cartesian_positions_angstrom": [[-11.702, 3.209, -16.411], [-3.444, 3.233, -16.411], [-9.641, 1.419, -16.348], [-5.518, 1.42, -16.296], [-1.483, 4.751, -16.344], [-7.572, 3.144, -16.092], [-5.496, 4.644, -16.155], [-9.665, 4.63, -16.201], [-1.51, 1.447, -16.149], [-11.544, 1.742, -14.439], [-3.594, 1.773, -14.417], [-1.484, 3.244, -14.328], [-11.686, 4.907, -14.252], [-3.443, 4.906, -14.273], [-5.837, 3.204, -13.954], [-9.322, 3.202, -13.989], [-1.518, 1.683, -10.983], [-4.542, 1.679, -10.964], [-10.645, 1.68, -10.966], [-7.596, 1.675, -10.967], [-7.596, 4.205, -10.94], [-1.517, 4.2, -10.946], [-10.64, 4.203, -10.934], [-4.548, 4.203, -10.933], [-6.076, 2.933, -10.727], [-9.113, 2.933, -10.722], [-0.002, 2.938, -10.705], [-3.033, 2.938, -10.705], [-10.637, 0.046, -10.063], [-1.518, 0.046, -10.077], [-4.552, 0.045, -10.062], [-7.595, 0.042, -10.065], [-9.116, 0.06, -9.01], [-6.074, 0.06, -9.011], [-0.005, 0.06, -9.011], [-3.03, 0.059, -9.01], [-6.075, 2.914, -8.826], [-9.115, 2.914, -8.823], [-0.003, 2.915, -8.812], [-3.033, 2.915, -8.812], [-7.594, 2.948, -7.805], [-4.559, 2.949, -7.8], [-10.632, 2.95, -7.798], [-1.518, 2.951, -7.786], [-6.076, 5.765, -7.056], [-9.114, 5.765, -7.056], [0.0, 5.765, -7.055], [-3.038, 5.765, -7.055], [-7.595, 4.564, -6.957], [-10.633, 4.566, -6.953], [-4.557, 4.565, -6.954], [-1.518, 4.567, -6.943], [-7.595, 1.346, -6.868], [-10.633, 1.345, -6.866], [-4.557, 1.345, -6.866], [-1.518, 1.343, -6.862], [-3.04, 0.164, -5.037], [0.002, 0.164, -5.037], [-9.114, 0.163, -5.038], [-6.077, 0.163, -5.038], [-3.038, 2.77, -4.931], [0.0, 2.77, -4.931], [-9.115, 2.77, -4.931], [-6.076, 2.77, -4.931], [-1.519, 1.561, -4.864], [-10.634, 1.561, -4.864], [-7.596, 1.561, -4.864], [-4.557, 1.561, -4.864], [-3.038, 4.38, -4.054], [0.0, 4.38, -4.054], [-9.115, 4.38, -4.054], [-6.076, 4.38, -4.054], [-1.519, 4.423, -3.02], [-10.634, 4.423, -3.02], [-7.596, 4.423, -3.02], [-4.557, 4.423, -3.02], [-1.519, 1.426, -2.931], [-10.634, 1.426, -2.931], [-7.596, 1.426, -2.931], [-4.557, 1.426, -2.931], [0.0, 1.469, -1.897], [-9.115, 1.469, -1.897], [-6.076, 1.469, -1.897], [-3.038, 1.469, -1.897], [-1.519, 4.288, -1.087], [-10.634, 4.288, -1.087], [-7.596, 4.288, -1.087], [-4.557, 4.288, -1.087], [0.0, 3.079, -1.02], [-9.115, 3.079, -1.02], [-6.076, 3.079, -1.02], [-3.038, 3.079, -1.02], [0.0, 5.69, -0.913], [-9.115, 5.69, -0.913], [-6.076, 5.69, -0.913], [-3.038, 5.69, -0.913], [-1.519, 4.504, 0.913], [-10.634, 4.504, 0.913], [-7.596, 4.504, 0.913], [-4.557, 4.504, 0.913], [-1.519, 1.308, 1.02], [-10.634, 1.308, 1.02], [-7.596, 1.308, 1.02], [-4.557, 1.308, 1.02], [0.0, 0.099, 1.087], [-9.115, 0.099, 1.087], [-6.076, 0.099, 1.087], [-3.038, 0.099, 1.087], [-1.519, 2.918, 1.897], [-10.634, 2.918, 1.897], [-7.596, 2.918, 1.897], [-4.557, 2.918, 1.897], [0.0, 2.961, 2.931], [-9.115, 2.961, 2.931], [-6.076, 2.961, 2.931], [-3.038, 2.961, 2.931], [0.0, 5.772, 3.02], [-9.115, 5.772, 3.02], [-6.076, 5.772, 3.02], [-3.038, 5.772, 3.02], [-10.634, 0.006, 4.054], [-7.596, 0.006, 4.054], [-4.557, 0.006, 4.054], [-1.519, 0.006, 4.054], [0.0, 2.826, 4.864], [-9.115, 2.826, 4.864], [-6.076, 2.826, 4.864], [-3.038, 2.826, 4.864], [-10.634, 1.616, 4.931], [-7.596, 1.616, 4.931], [-4.557, 1.616, 4.931], [-1.519, 1.616, 4.931], [-10.633, 4.223, 5.038], [-7.595, 4.223, 5.039], [-4.558, 4.223, 5.039], [-1.521, 4.223, 5.038], [-0.001, 3.042, 6.862], [-9.114, 3.039, 6.867], [-6.077, 3.039, 6.867], [-3.04, 3.04, 6.866], [-0.001, 5.624, 6.949], [-3.04, 5.625, 6.955], [-9.114, 5.623, 6.957], [-6.077, 5.625, 6.957], [-10.635, 4.426, 7.056], [-7.594, 4.425, 7.058], [-1.521, 4.427, 7.057], [-4.559, 4.426, 7.059], [-0.002, 1.434, 7.784], [-9.111, 1.433, 7.795], [-3.042, 1.434, 7.795], [-6.077, 1.434, 7.799], [-10.637, 1.47, 8.805], [-1.519, 1.47, 8.808], [-4.558, 1.469, 8.82], [-7.595, 1.468, 8.821], [-10.64, 4.317, 9.011], [-7.593, 4.318, 9.017], [-1.519, 4.324, 9.015], [-4.558, 4.32, 9.017], [-9.118, 4.329, 10.063], [-6.075, 4.33, 10.078], [-0.002, 4.337, 10.075], [-3.038, 4.337, 10.072], [-10.638, 1.444, 10.694], [-1.521, 1.444, 10.699], [-7.596, 1.44, 10.718], [-4.557, 1.442, 10.716], [-9.126, 0.18, 10.916], [-3.036, 0.186, 10.934], [-0.002, 0.184, 10.94], [-6.071, 0.177, 10.943], [-9.119, 2.696, 10.976], [-6.078, 2.695, 10.984], [-0.003, 2.697, 10.972], [-3.036, 2.699, 10.974], [-10.454, 4.447, 14.029], [-2.367, 4.477, 14.104], [-7.779, -0.133, 13.961], [-0.23, 0.982, 14.532], [-4.234, 0.951, 14.605], [-2.455, 2.618, 15.857], [-10.594, 2.695, 15.89], [-0.394, 4.31, 16.019], [-8.502, 4.301, 16.079], [-4.194, 4.435, 16.143], [-6.211, 5.857, 16.142], [-2.208, 0.192, 16.323], [-10.555, 0.122, 16.295], [-8.279, 1.662, 16.141], [-0.41, 1.905, 16.994], [-4.578, 2.028, 16.937], [-2.396, 4.08, 18.233], [-6.324, 3.984, 17.949], [-10.51, 4.069, 18.217], [-2.455, 1.492, 18.365], [-6.517, 1.448, 18.322], [-10.464, 1.48, 18.32], [-0.372, 5.69, 18.29], [-4.455, 5.77, 18.287], [-8.448, 5.712, 18.163], [-0.386, 1.68, 20.216], [-4.403, 1.679, 20.273], [-8.467, 1.641, 20.22], [-0.403, 4.238, 20.356], [-4.38, 4.267, 20.329], [-8.524, 4.247, 20.283], [-2.384, 5.784, 20.376], [-6.433, 5.649, 20.168], [-10.53, 5.756, 20.328], [-2.423, 4.025, 22.338], [-6.448, 4.026, 22.252], [-10.504, 4.022, 22.331], [-2.41, 1.455, 22.42], [-6.47, 1.432, 22.244], [-10.486, 1.446, 22.34], [-0.374, 5.777, 22.29], [-4.435, 5.793, 22.37], [-8.48, 5.755, 22.281], [-0.374, 1.683, 24.279], [-4.418, 1.636, 24.497], [-8.464, 1.669, 24.294], [-0.417, 4.234, 24.291], [-4.433, 4.25, 24.362], [-8.388, 4.223, 24.258], [-2.396, 5.743, 24.394], [-6.442, 5.772, 24.287], [-10.492, 5.69, 24.357]]}}, {"contact_face": "(100)", "contact_strains_percent": [0.5, -3.3], "area_angstrom2": 70.6, "formula": "Cu45Ga64O96Sb28", "electron_barrier_eV": 0.94, "hole_barrier_eV": 3.25, "interface_energy_J_per_m2": 1.35, "rough_electron_barriers_at_the_semiconductors_upper_and_lower_faces_from_the_field_in_its_middle_eV": [1.19, 0.69], "k_mesh": [4, 2, 1], "largest_force_eV_per_angstrom": 0.084, "relaxation_settled": true, "thickest_mixed_layer_angstrom": 0.0, "contact_atoms": 73, "contact_atoms_over_3.6_angstrom_from_the_semiconductors": 67, "structure_from_the_learned_potential": {"lattice_angstrom": [[6.077, 0.0, 0.0], [0.0, 11.616, 0.0], [-2.15, -1.362, 44.341]], "species": ["Sb", "Cu", "Cu", "Sb", "Cu", "Cu", "Sb", "Cu", "Cu", "Cu", "Cu", "Sb", "Sb", "Cu", "Sb", "Sb", "Sb", "O", "O", "O", "O", "O", "O", "O", "O", "Ga", "Ga", "Ga", "Ga", "Ga", "Ga", "Ga", "Ga", "O", "O", "O", "O", "O", "O", "O", "O", "Ga", "Ga", "Ga", "Ga", "Ga", "Ga", "Ga", "Ga", "O", "O", "O", "O", "O", "O", "O", "O", "O", "O", "O", "O", "O", "O", "O", "O", "Ga", "Ga", "Ga", "Ga", "Ga", "Ga", "Ga", "Ga", "O", "O", "O", "O", "O", "O", "O", "O", "Ga", "Ga", "Ga", "Ga", "Ga", "Ga", "Ga", "Ga", "O", "O", "O", "O", "O", "O", "O", "O", "O", "O", "O", "O", "O", "O", "O", "O", "Ga", "Ga", "Ga", "Ga", "Ga", "Ga", "Ga", "Ga", "O", "O", "O", "O", "O", "O", "O", "O", "Ga", "Ga", "Ga", "Ga", "Ga", "Ga", "Ga", "Ga", "O", "O", "O", "O", "O", "O", "O", "O", "O", "O", "O", "O", "O", "O", "O", "O", "Ga", "Ga", "Ga", "Ga", "Ga", "Ga", "Ga", "Ga", "O", "O", "O", "O", "O", "O", "O", "O", "Ga", "Ga", "Ga", "Ga", "Ga", "Ga", "Ga", "Ga", "O", "O", "O", "O", "O", "O", "O", "O", "Sb", "Sb", "Sb", "Sb", "Sb", "Cu", "Cu", "Cu", "Cu", "Cu", "Cu", "Cu", "Cu", "Cu", "Cu", "Sb", "Cu", "Cu", "Sb", "Sb", "Sb", "Sb", "Sb", "Cu", "Cu", "Cu", "Cu", "Cu", "Cu", "Sb", "Sb", "Sb", "Cu", "Cu", "Cu", "Cu", "Cu", "Cu", "Sb", "Sb", "Sb", "Cu", "Cu", "Cu", "Cu", "Cu", "Cu", "Sb", "Sb", "Sb", "Cu", "Cu", "Cu", "Cu", "Cu", "Cu"], "cartesian_positions_angstrom": [[3.284, 0.597, -16.815], [5.248, 6.395, -16.648], [5.249, 10.342, -16.66], [3.357, 4.401, -16.571], [5.191, 2.441, -16.573], [0.797, 8.381, -16.527], [3.431, 8.351, -16.563], [0.787, 4.316, -16.24], [0.836, 0.635, -16.083], [4.885, 0.429, -14.757], [5.024, 4.785, -14.688], [0.876, 6.584, -14.568], [0.582, 9.985, -14.358], [4.027, 9.721, -14.359], [6.309, 2.534, -14.174], [4.183, 7.128, -13.781], [2.527, 0.482, -13.795], [1.526, 7.503, -11.018], [4.562, 7.472, -11.051], [4.543, 1.683, -11.004], [1.526, 1.68, -10.987], [4.554, 4.209, -11.002], [1.525, 4.207, -10.982], [4.549, 10.006, -10.992], [1.52, 10.031, -10.973], [6.072, 2.947, -10.745], [0.009, 8.766, -10.725], [3.027, 8.767, -10.713], [3.038, 2.952, -10.703], [1.524, 5.856, -10.094], [4.554, 0.05, -10.087], [4.563, 5.837, -10.084], [1.518, 0.054, -10.054], [3.043, 5.88, -9.047], [0.005, 5.88, -9.048], [6.065, 0.052, -9.033], [3.045, 0.052, -9.028], [6.075, 2.912, -8.847], [-0.004, 8.716, -8.843], [3.042, 8.716, -8.836], [3.041, 2.916, -8.824], [4.564, 2.944, -7.799], [1.513, 2.947, -7.803], [4.559, 8.756, -7.795], [1.517, 8.753, -7.803], [3.04, 5.765, -7.062], [6.078, 5.769, -7.062], [-0.003, 11.574, -7.055], [3.039, 11.573, -7.055], [4.562, 4.57, -6.983], [1.519, 4.57, -6.983], [4.558, 10.372, -6.966], [1.518, 10.373, -6.98], [1.517, 1.344, -6.884], [4.559, 1.344, -6.878], [1.52, 7.154, -6.883], [4.559, 7.154, -6.881], [0.002, 5.965, -5.058], [0.002, 0.157, -5.056], [3.039, 5.964, -5.06], [3.037, 0.157, -5.058], [0.0, 8.578, -4.931], [0.0, 2.77, -4.931], [3.038, 8.578, -4.931], [3.038, 2.77, -4.931], [1.519, 7.369, -4.864], [1.519, 1.561, -4.864], [4.557, 7.369, -4.864], [4.557, 1.561, -4.864], [0.0, 4.38, -4.054], [0.0, 10.188, -4.054], [3.038, 4.38, -4.054], [3.038, 10.188, -4.054], [1.519, 4.423, -3.02], [1.519, 10.231, -3.02], [4.557, 4.423, -3.02], [4.557, 10.231, -3.02], [1.519, 7.234, -2.931], [1.519, 1.426, -2.931], [4.557, 7.234, -2.931], [4.557, 1.426, -2.931], [3.038, 7.276, -1.897], [3.038, 1.469, -1.897], [0.0, 7.276, -1.897], [0.0, 1.469, -1.897], [1.519, 4.288, -1.087], [1.519, 10.096, -1.087], [4.557, 4.288, -1.087], [4.557, 10.096, -1.087], [3.038, 3.079, -1.02], [3.038, 8.886, -1.02], [0.0, 3.079, -1.02], [0.0, 8.886, -1.02], [3.038, 5.69, -0.913], [3.038, 11.498, -0.913], [0.0, 5.69, -0.913], [0.0, 11.498, -0.913], [1.519, 4.504, 0.913], [1.519, 10.312, 0.913], [4.557, 4.504, 0.913], [4.557, 10.312, 0.913], [1.519, 7.116, 1.02], [1.519, 1.308, 1.02], [4.557, 7.116, 1.02], [4.557, 1.308, 1.02], [3.038, 5.907, 1.087], [3.038, 0.099, 1.087], [0.0, 5.907, 1.087], [0.0, 0.099, 1.087], [1.519, 2.918, 1.897], [1.519, 8.726, 1.897], [4.557, 2.918, 1.897], [4.557, 8.726, 1.897], [3.038, 2.961, 2.931], [3.038, 8.769, 2.931], [0.0, 2.961, 2.931], [0.0, 8.769, 2.931], [3.038, 5.772, 3.02], [3.038, 11.58, 3.02], [0.0, 5.772, 3.02], [0.0, 11.58, 3.02], [4.557, 5.814, 4.054], [4.557, 0.006, 4.054], [1.519, 5.814, 4.054], [1.519, 0.006, 4.054], [3.038, 2.826, 4.864], [3.038, 8.634, 4.864], [0.0, 2.826, 4.864], [0.0, 8.634, 4.864], [4.557, 1.616, 4.931], [4.557, 7.424, 4.931], [1.519, 1.616, 4.931], [1.519, 7.424, 4.931], [4.557, 4.228, 5.05], [4.557, 10.035, 5.05], [1.519, 4.228, 5.051], [1.518, 10.036, 5.05], [3.04, 8.848, 6.872], [6.075, 8.848, 6.872], [3.04, 3.044, 6.873], [6.074, 3.042, 6.873], [3.037, 5.628, 6.964], [6.075, 5.628, 6.962], [6.073, 11.434, 6.965], [3.038, 11.435, 6.963], [1.517, 10.238, 7.059], [1.517, 4.43, 7.064], [4.556, 4.43, 7.064], [4.555, 10.236, 7.062], [3.04, 7.247, 7.796], [0.003, 7.247, 7.795], [3.044, 1.44, 7.793], [6.072, 1.439, 7.794], [1.52, 1.472, 8.81], [4.56, 7.279, 8.825], [1.52, 7.278, 8.828], [4.557, 1.473, 8.831], [1.519, 10.119, 9.024], [1.516, 4.335, 9.033], [4.558, 4.332, 9.038], [4.554, 10.125, 9.032], [0.002, 10.144, 10.074], [6.077, 4.35, 10.09], [3.034, 10.138, 10.081], [3.036, 4.344, 10.085], [1.52, 1.444, 10.691], [4.555, 7.252, 10.713], [1.522, 7.25, 10.719], [4.553, 1.445, 10.727], [0.013, 0.177, 10.954], [3.026, 0.173, 10.958], [0.003, 5.994, 10.994], [3.04, 5.991, 10.982], [0.006, 2.709, 10.992], [3.036, 8.507, 11.008], [3.023, 2.703, 10.989], [6.073, 8.514, 11.008], [4.564, 1.087, 13.79], [0.886, 2.858, 14.234], [5.761, 8.146, 14.499], [1.685, 10.235, 15.207], [1.91, 6.432, 15.366], [2.688, 1.437, 15.585], [0.258, 0.671, 15.697], [3.509, 8.418, 15.78], [4.282, 10.799, 15.596], [4.775, 2.882, 15.682], [2.602, 3.979, 15.888], [-0.145, 7.013, 17.03], [0.854, 2.612, 17.07], [1.976, 11.704, 17.5], [1.592, 9.084, 17.613], [4.632, 4.733, 17.492], [1.322, 5.073, 17.706], [3.083, 6.991, 17.759], [4.525, 1.02, 17.651], [4.875, 9.263, 17.796], [1.276, 3.104, 19.599], [1.258, 6.988, 19.684], [1.258, 10.804, 19.804], [3.018, 1.155, 19.796], [3.096, 5.049, 19.663], [3.093, 8.88, 19.751], [4.702, 3.073, 19.611], [4.759, 6.983, 19.614], [4.714, 10.906, 19.836], [4.906, 1.211, 21.75], [4.899, 5.041, 21.682], [4.89, 8.883, 21.764], [3.091, 3.114, 21.657], [3.078, 6.944, 21.698], [3.089, 10.853, 21.778], [1.434, 1.188, 21.746], [1.432, 4.995, 21.633], [1.439, 8.892, 21.728], [1.256, 3.112, 23.713], [1.245, 6.954, 23.74], [1.27, 10.866, 23.77], [3.079, 1.176, 23.756], [3.044, 5.034, 23.707], [3.064, 8.908, 23.738], [4.693, 3.122, 23.755], [4.688, 6.943, 23.741], [4.733, 10.857, 23.76], [4.883, 1.21, 25.803], [4.892, 5.034, 25.744], [4.904, 8.872, 25.741], [3.09, 3.123, 25.802], [3.073, 6.953, 25.768], [3.17, 10.842, 25.762], [1.453, 1.217, 25.773], [1.416, 4.997, 25.824], [1.45, 8.892, 25.74]]}, "structure_relaxed_in_r2scan": {"lattice_angstrom": [[6.077, 0.0, 0.0], [0.0, 11.616, 0.0], [-2.166, -1.354, 44.403]], "species": ["Sb", "Cu", "Cu", "Sb", "Cu", "Cu", "Sb", "Cu", "Cu", "Cu", "Cu", "Sb", "Sb", "Cu", "Sb", "Sb", "Sb", "O", "O", "O", "O", "O", "O", "O", "O", "Ga", "Ga", "Ga", "Ga", "Ga", "Ga", "Ga", "Ga", "O", "O", "O", "O", "O", "O", "O", "O", "Ga", "Ga", "Ga", "Ga", "Ga", "Ga", "Ga", "Ga", "O", "O", "O", "O", "O", "O", "O", "O", "O", "O", "O", "O", "O", "O", "O", "O", "Ga", "Ga", "Ga", "Ga", "Ga", "Ga", "Ga", "Ga", "O", "O", "O", "O", "O", "O", "O", "O", "Ga", "Ga", "Ga", "Ga", "Ga", "Ga", "Ga", "Ga", "O", "O", "O", "O", "O", "O", "O", "O", "O", "O", "O", "O", "O", "O", "O", "O", "Ga", "Ga", "Ga", "Ga", "Ga", "Ga", "Ga", "Ga", "O", "O", "O", "O", "O", "O", "O", "O", "Ga", "Ga", "Ga", "Ga", "Ga", "Ga", "Ga", "Ga", "O", "O", "O", "O", "O", "O", "O", "O", "O", "O", "O", "O", "O", "O", "O", "O", "Ga", "Ga", "Ga", "Ga", "Ga", "Ga", "Ga", "Ga", "O", "O", "O", "O", "O", "O", "O", "O", "Ga", "Ga", "Ga", "Ga", "Ga", "Ga", "Ga", "Ga", "O", "O", "O", "O", "O", "O", "O", "O", "Sb", "Sb", "Sb", "Sb", "Sb", "Cu", "Cu", "Cu", "Cu", "Cu", "Cu", "Cu", "Cu", "Cu", "Cu", "Sb", "Cu", "Cu", "Sb", "Sb", "Sb", "Sb", "Sb", "Cu", "Cu", "Cu", "Cu", "Cu", "Cu", "Sb", "Sb", "Sb", "Cu", "Cu", "Cu", "Cu", "Cu", "Cu", "Sb", "Sb", "Sb", "Cu", "Cu", "Cu", "Cu", "Cu", "Cu", "Sb", "Sb", "Sb", "Cu", "Cu", "Cu", "Cu", "Cu", "Cu"], "cartesian_positions_angstrom": [[3.321, 0.605, -16.867], [5.203, 6.419, -16.674], [5.268, 10.325, -16.742], [3.373, 4.329, -16.674], [5.26, 2.461, -16.638], [0.775, 8.356, -16.558], [3.389, 8.384, -16.706], [0.819, 4.432, -16.497], [0.842, 0.612, -16.167], [4.883, 0.411, -14.801], [5.113, 4.646, -14.852], [0.8, 6.578, -14.506], [0.539, 9.996, -14.415], [3.974, 9.715, -14.517], [6.334, 2.476, -14.206], [4.004, 6.966, -14.121], [2.519, 0.442, -13.836], [1.526, 7.506, -10.971], [4.562, 7.499, -10.954], [4.544, 1.694, -10.954], [1.524, 1.692, -10.935], [4.552, 4.213, -10.952], [1.528, 4.21, -10.953], [4.554, 10.014, -10.942], [1.524, 10.019, -10.929], [6.074, 2.951, -10.742], [0.004, 8.759, -10.711], [3.041, 8.758, -10.698], [3.039, 2.957, -10.692], [1.523, 5.859, -10.086], [4.555, 0.052, -10.073], [4.561, 5.853, -10.068], [1.519, 0.05, -10.052], [3.038, 5.872, -9.016], [0.008, 5.872, -9.018], [6.07, 0.058, -9.008], [3.042, 0.058, -9.004], [6.075, 2.924, -8.829], [0.002, 8.728, -8.813], [3.041, 8.727, -8.805], [3.039, 2.924, -8.803], [4.564, 2.95, -7.796], [1.512, 2.952, -7.799], [4.562, 8.76, -7.79], [1.519, 8.76, -7.79], [3.039, 5.764, -7.06], [6.079, 5.768, -7.059], [-0.001, 11.575, -7.054], [3.039, 11.574, -7.053], [4.561, 4.569, -6.954], [1.518, 4.567, -6.951], [4.559, 10.374, -6.942], [1.519, 10.376, -6.947], [1.516, 1.347, -6.865], [4.56, 1.346, -6.862], [1.52, 7.154, -6.863], [4.56, 7.153, -6.864], [0.0, 5.972, -5.038], [0.0, 0.164, -5.037], [3.039, 5.971, -5.04], [3.038, 0.164, -5.038], [0.0, 8.578, -4.931], [0.0, 2.77, -4.931], [3.038, 8.578, -4.931], [3.038, 2.77, -4.931], [1.519, 7.369, -4.864], [1.519, 1.561, -4.864], [4.557, 7.369, -4.864], [4.557, 1.561, -4.864], [0.0, 4.38, -4.054], [0.0, 10.188, -4.054], [3.038, 4.38, -4.054], [3.038, 10.188, -4.054], [1.519, 4.423, -3.02], [1.519, 10.231, -3.02], [4.557, 4.423, -3.02], [4.557, 10.231, -3.02], [1.519, 7.234, -2.931], [1.519, 1.426, -2.931], [4.557, 7.234, -2.931], [4.557, 1.426, -2.931], [3.038, 7.276, -1.897], [3.038, 1.469, -1.897], [0.0, 7.276, -1.897], [0.0, 1.469, -1.897], [1.519, 4.288, -1.087], [1.519, 10.096, -1.087], [4.557, 4.288, -1.087], [4.557, 10.096, -1.087], [3.038, 3.079, -1.02], [3.038, 8.886, -1.02], [0.0, 3.079, -1.02], [0.0, 8.886, -1.02], [3.038, 5.69, -0.913], [3.038, 11.498, -0.913], [0.0, 5.69, -0.913], [0.0, 11.498, -0.913], [1.519, 4.504, 0.913], [1.519, 10.312, 0.913], [4.557, 4.504, 0.913], [4.557, 10.312, 0.913], [1.519, 7.116, 1.02], [1.519, 1.308, 1.02], [4.557, 7.116, 1.02], [4.557, 1.308, 1.02], [3.038, 5.907, 1.087], [3.038, 0.099, 1.087], [0.0, 5.907, 1.087], [0.0, 0.099, 1.087], [1.519, 2.918, 1.897], [1.519, 8.726, 1.897], [4.557, 2.918, 1.897], [4.557, 8.726, 1.897], [3.038, 2.961, 2.931], [3.038, 8.769, 2.931], [0.0, 2.961, 2.931], [0.0, 8.769, 2.931], [3.038, 5.772, 3.02], [3.038, 11.58, 3.02], [0.0, 5.772, 3.02], [0.0, 11.58, 3.02], [4.557, 5.814, 4.054], [4.557, 0.006, 4.054], [1.519, 5.814, 4.054], [1.519, 0.006, 4.054], [3.038, 2.826, 4.864], [3.038, 8.634, 4.864], [0.0, 2.826, 4.864], [0.0, 8.634, 4.864], [4.557, 1.616, 4.931], [4.557, 7.424, 4.931], [1.519, 1.616, 4.931], [1.519, 7.424, 4.931], [4.557, 4.221, 5.03], [4.557, 10.03, 5.031], [1.518, 4.22, 5.032], [1.518, 10.032, 5.033], [3.038, 8.85, 6.855], [6.075, 8.851, 6.856], [3.041, 3.042, 6.86], [6.07, 3.042, 6.862], [3.037, 5.631, 6.932], [6.074, 5.631, 6.937], [6.07, 11.44, 6.948], [3.041, 11.441, 6.943], [1.518, 10.245, 7.054], [1.518, 4.429, 7.055], [4.555, 4.43, 7.056], [4.555, 10.238, 7.057], [3.037, 7.243, 7.785], [-0.0, 7.245, 7.787], [3.047, 1.438, 7.804], [6.06, 1.438, 7.807], [1.517, 1.473, 8.795], [4.556, 7.276, 8.805], [1.519, 7.274, 8.805], [4.552, 1.469, 8.841], [1.52, 10.117, 8.996], [1.519, 4.346, 9.002], [4.55, 4.343, 9.008], [4.553, 10.124, 9.007], [0.003, 10.148, 10.057], [6.074, 4.35, 10.059], [3.033, 10.142, 10.068], [3.032, 4.344, 10.074], [1.515, 1.445, 10.687], [4.556, 7.252, 10.701], [1.52, 7.25, 10.702], [4.552, 1.445, 10.773], [0.019, 0.175, 10.921], [3.011, 0.172, 10.925], [-0.002, 5.995, 10.945], [3.037, 5.994, 10.949], [0.008, 2.708, 10.933], [3.038, 8.505, 10.971], [3.016, 2.707, 10.953], [6.079, 8.509, 10.954], [4.525, 1.108, 13.789], [0.88, 2.864, 14.252], [5.758, 8.372, 14.435], [1.736, 10.231, 15.506], [1.876, 6.468, 15.43], [2.67, 1.462, 15.607], [0.246, 0.69, 15.657], [3.569, 8.386, 15.791], [4.379, 10.726, 15.502], [4.737, 2.911, 15.649], [2.59, 4.002, 15.938], [-0.282, 6.991, 16.844], [0.774, 2.709, 17.039], [1.814, 12.02, 17.619], [1.535, 8.934, 17.751], [4.658, 4.717, 17.496], [1.31, 5.153, 17.747], [3.181, 6.973, 17.802], [4.497, 1.0, 17.612], [4.892, 9.229, 17.859], [1.283, 3.092, 19.566], [1.258, 6.982, 19.696], [1.302, 10.792, 19.79], [3.046, 1.157, 19.798], [3.105, 5.03, 19.68], [3.117, 8.868, 19.804], [4.702, 3.078, 19.639], [4.744, 6.967, 19.727], [4.735, 10.898, 19.848], [4.941, 1.201, 21.719], [4.913, 5.019, 21.732], [4.932, 8.881, 21.779], [3.093, 3.101, 21.648], [3.082, 6.936, 21.715], [3.103, 10.844, 21.777], [1.481, 1.164, 21.745], [1.465, 4.99, 21.663], [1.477, 8.876, 21.76], [1.269, 3.078, 23.713], [1.258, 6.939, 23.773], [1.284, 10.872, 23.767], [3.125, 1.156, 23.72], [3.044, 5.021, 23.737], [3.082, 8.911, 23.734], [4.683, 3.125, 23.745], [4.663, 6.935, 23.752], [4.73, 10.83, 23.756], [4.919, 1.205, 25.775], [4.9, 5.025, 25.764], [4.91, 8.854, 25.727], [3.1, 3.12, 25.82], [3.067, 6.929, 25.805], [3.207, 10.841, 25.788], [1.519, 1.192, 25.717], [1.433, 4.978, 25.79], [1.481, 8.932, 25.687]]}}], "notes_on_the_results": {"notes": ["the valence edge is the highest level on the k-mesh, without spin–orbit coupling, so the gap and the hole barrier may be a little over this method's converged values"]}, "run_times": ["structure search with the learned potential PET-MAD, 3 runs (106 to 233 atoms): 513 to 1,463 s each on 16 vCPUs (AMD EPYC).", "r²SCAN relaxation, 3 runs (106 to 233 atoms): 119 to 703 s each on 16 vCPUs (AMD EPYC).", "r²SCAN single point (106 atoms): 422 s on 16 vCPUs (AMD EPYC).", "r²SCAN single point, 2 runs (228 to 233 atoms): 193 to 342 s each on 60 vCPUs (AMD EPYC)."]}